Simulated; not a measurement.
{"formula": "Ag2AuF8", "space_group": "C2/m", "property": "orbital make-up of the electronic states", "method": {"name": "r²SCAN, with Löwdin's projections of the states", "program": "our DFT code", "known_error": "In our tests on 61 crystals, our DFT code and VASP agreed within 0.05 eV on a centre and 1 point on a share nine times in ten, but another choice of orbitals often changes a share by 10 to 60% of itself, and typically moves a centre by 0.1 eV, or by 0.3 for an early metal's d and 0.7 for a metal's p."}, "notes": ["Our DFT code projects the states on free atoms' orbitals, made orthogonal by Löwdin's method, and our own script averages over energy, so counts and shares are approximate.", "A shell's centre is the mean energy of the middle 80% of its filled states, over all its element's atoms, and its marks are the means around their 10% and 90% points. Its count includes its share of the bonds, so a formally empty shell has one too.", "What a shell has below the lowest energy that is counted, as in the 2s bands of N, O and F, is left out, so its count can be short.", "Energies are from the Fermi level, and states are counted down to −12 eV. A shell may have gaps between its marks, so its centre is a mean and needn't be a level. Weight in a distant band can pull a mark far out, and the centre too.", "Densities of states are of both spins, and are converged to about 5%, except beside narrow peaks and in dips. Those at the Fermi level are averaged over about 0.1 eV, so beside a steep edge they take in its tail.", "The rest of the states lies in shells that aren't named, such as most elements' outer s, or in no orbital, as between the atoms. Most metals' empty p shells aren't projected on, so their neighbours' counts and shares take in part of that weight.", "These states are calculated without spin–orbit coupling, which would split Au 5d."], "caution": "The crystal's structure or ground state is in some doubt; see the notes after the results.", "values": {"filled_shells": {"Ag 4d": {"electrons_per_atom": 9.4, "centre_eV": -2.11, "lower_mark_eV": -4.7, "upper_mark_eV": -0.8}, "Au 5d": {"electrons_per_atom": 8.1, "centre_eV": -5.59, "lower_mark_eV": -7.8, "upper_mark_eV": -1.6}, "F 2p": {"electrons_per_atom": 5.6, "centre_eV": -3.65, "lower_mark_eV": -6.4, "upper_mark_eV": -1.5}}, "states_at_the_fermi_level_per_eV_per_atom": 0.2, "mean_states_per_eV_per_atom_in_ranges_from_the_fermi_level": {"−1.5 to 0 eV": 0.7, "−0.3 to 0 eV": 0.25, "0 to 0.3 eV": 0.2, "0 to 1.5 eV": 0.28}, "shares_at_the_fermi_level_percent": {"Ag 4d": 55, "F 2p": 37, "Au 5d": 4, "the rest": 4}, "states_at_the_fermi_level_per_eV_per_atom_of_its_element": {"Ag 4d": 0.59, "Au 5d": 0.088, "F 2p": 0.099}}, "structure": {"cell": {"a": 10.054, "b": 7.391, "c": 4.304, "beta": 93.22}, "sites": [["Ag", "4i", 0.3761, 0, 0.7346], ["Au", "2a", 0, 0, 0], ["F", "4i", 0.1625, 0, 0.7623], ["F", "4i", 0.3927, 0, 0.2402], ["F", "8j", 0.0882, 0.1919, 0.2431]], "relaxed_in": "r²SCAN", "starting_structure": "a calculated one from the Alexandria database"}, "ground_state": {"method": "r²SCAN", "program": "our DFT code", "energy_above_hull_meV_per_atom": 44, "magnetic_order": "none"}, "notes_on_the_results": {"notes": ["Within 1.5 eV of the Fermi level the density of states, per eV and atom and averaged over about 0.1 eV, is highest (1.74) at the lower end of that range. Unaveraged, it is under 0.002, as in a gap or a very light band, from about +0.48 to +0.78 eV.", "The remaining notes are on the crystal's structure and ground state.", "The ground state's Fermi level lies about 0.4 eV below a gap of about 0.3 eV, with 1 hole between them for every 11 atoms.", "By the formula's charges, there are holes on its Ag or its anions, which r²SCAN may spread too far. So the real crystal may have moments or a gap, as most other salts with such holes do in our calculations."]}, "run_times": {"this_property": ["Our DFT code, r²SCAN single point with density of states (11 atoms, 288 k-points, 1,815-point k-mesh for the density of states): 29 s on 16 vCPUs (AMD EPYC)."]}}